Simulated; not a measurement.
{"formula": "Y3Mg3Ni2", "space_group": "C2/m", "property": "optical response and colour of a metal", "method": {"name": "r²SCAN", "program": "dft", "known_error": "In our tests on 21 metals, its reflectance near 633 nm missed the measured one by 4 percentage points in the median, but by 19 to 28 in copper, TiN and AuAl₂, and in an earlier test by 38 in VN."}, "notes": ["The spectrum is that of independent particles, without local fields or spin–orbit coupling. The free electrons' damping isn't calculated, but taken as 0.1 eV. The transitions between bands are smeared by 0.1 eV, and their lifetimes, which would smooth peaks and dips, are left out.", "A reflectance is a flat surface's at normal incidence, and the colour is that of its mirror reflection in daylight. They and ε are means over polarisations. The film is free-standing and has that mean ε, and the sunlight is AM1.5G. The sphere is far smaller than the wavelength, and a value for a range is a mean over photon energy.", "The lowest plasmon is taken as the first energy at which ε₁ rises through zero with an ε₂ under 2, or under 5 if that zero is sharp. The strongest peak of energy loss can lie far higher. Over 8 eV ε₁ often grazes zero, so the plasmon can be many eV wide, and another zero could have counted. Its energy hasn't been tested against measurement."], "values": {"unscreened_plasma_energy_of_free_electrons_eV": 3.05, "least_unscreened_plasma_energy_over_polarisations_eV": 2.66, "polarisation_of_plasmon_and_onset": "in the direction in which the crystal conducts best", "lowest_plasmon_eV": 11.89, "interband_onset_eV": null, "reflectance_percent": {"450 nm": 55, "550 nm": 55, "633 nm": 53, "650 nm": 53}, "permittivity_at_633_nm": {"ε1": -2.7, "ε2": 16}, "interband_ε2": {"0.5 eV": 77, "0.75 eV": 45, "1 eV": 28, "1.25 eV": 21, "1.5 eV": 18, "2 eV": 16, "3 eV": 9.9, "5 eV": 5.2}, "plasmonic_quality_−ε1/ε2_at_633_nm": 0.17, "colour_CIELAB": {"L*": 79, "a*": -2, "b*": 0, "C*": 2}, "sunlight_absorbed_by_an_opaque_piece_percent": 40, "daylight_through_a_10_nm_film_percent": 28, "width_of_hyperbolic_range_eV": 0.0, "absorption_of_a_small_sphere_in_water_um2_per_um3": {"400 to 700 nm": 20, "700 to 1350 nm": 7.1}, "mean_interband_ε2_from_800_to_2500_nm": 35}, "structure": {"cell": {"a": 17.616, "b": 4.108, "c": 5.148, "beta": 100.43}, "sites": [["Y", "2a", 0, 0, 0], ["Y", "4i", 0.1704, 0, 0.5942], ["Mg", "2d", 0, 0.5, 0.5], ["Mg", "4i", 0.3586, 0, 0.9225], ["Ni", "4i", 0.2325, 0, 0.1229]], "relaxed_in": "r²SCAN", "starting_structure": "a calculated one from the Alexandria database"}, "ground_state": {"method": "r²SCAN", "program": "dft", "energy_above_hull_meV_per_atom": 56, "magnetic_order": "none"}, "notes_on_the_results": {"notes": ["The free electrons' plasma energy is 3.05 eV (3.3 along b, 3.1 along a and 2.7 perpendicular to the ab plane). The plasmon is given for light polarised in the direction in which the crystal conducts best. With the transitions between bands, the lowest plasmon lies at 11.89 eV, where that polarisation's ε₁ rises through zero and ε₂, with the free electrons' part, is 0.46.", "For light polarised in the direction in which the crystal conducts best, the ε₂ of the transitions between bands is already over 1 at 0.3 eV, the lowest energy that is looked at, so no onset is given. A clear window, in which it stays under 1 just above the plasmon, is looked for only where the plasmon lies under 5 eV.", "At 633 nm, by axis, ε is −8.1 + 18i along b, −1.2 + 18i at 25° from c and 1.1 + 12i at 36° from a. Depending on the polarisation, the reflectance runs from 43 to 62%, a contrast of 19 points.", "The absorption of a small sphere of it in water has no strong, clear peak between 0.5 and 5 eV, but rises to 84 μm² per μm³ by 5 eV. The sphere's plasmon needs ε₁ near −3.5 and a small ε₂.", "From 1.86 eV to 2.46 eV, ε₁ is negative for one polarisation and positive for another, and that is the widest of several such stretches. But to count as hyperbolic it has to be larger in size than ε₂ in both, and no such range is 0.05 eV wide. Within that stretch it comes nearest at 2.12 eV, where ε is −8.0 + 15i along b and 2.7 + 13i at 43° from a."]}, "run_times": {"this_property": ["r²SCAN single point with independent-particle optics (8 atoms, 336 k-points, 168-point k-mesh for the optics, 129 bands, k·p interpolation between the k-points): 1.9 min on 4 vCPUs (AMD EPYC)."]}}